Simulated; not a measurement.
{"formula": "RbLiF3", "space_group": "P2_1/c", "property": "Bader charges", "method": {"name": "r²SCAN, with Bader's analysis of the density", "program": "our DFT code", "known_error": "In our tests on over 100 crystals, our DFT code's and VASP's mean charges of an element differed by 0.01 e in the median, and by about 0.3 e at most, in perchlorates, where our DFT code's match a calculation with all the electrons."}, "notes": ["Sites are numbered by element in the order of the structure's list, and are given only where an element's atoms differ by 0.05 e or more.", "A Bader charge is not an oxidation state: in a salt it's usually smaller, and in an alloy it also counts how the atoms share the space.", "Our own script averages the atoms' charges, and gives any maximum of the density on a bond between two like atoms of a non-metal or metalloid to those atoms.", "The remaining notes are on the crystal's structure and ground state.", "The gap of a halide in r²SCAN is typically 25 to 35% too narrow, by our tests."], "structure": {"cell": {"a": 7.386, "b": 5.969, "c": 7.811, "beta": 119.2}, "sites": [["Rb", "4e", 0.221, 0.2443, 0.1041], ["Li", "4e", 0.1704, 0.7415, 0.8316], ["F", "4e", 0.0102, 0.0003, 0.7523], ["F", "4e", 0.2598, 0.7337, 0.622], ["F", "4e", 0.4364, 0.5843, 0.0379]], "relaxed_in": "r²SCAN", "starting_structure": "a calculated one from the Alexandria database"}, "values": {"mean_charges_e": {"Rb": 0.91, "Li": 0.91, "F": -0.61}, "charges_of_unlike_sites_e": {"F1": -0.89, "F2": -0.67, "F3": -0.26}, "mean_basin_volumes_Å3": {"Rb": 24.3, "Li": 3.0, "F": 15.0}}, "ground_state": {"method": "r²SCAN", "program": "our DFT code", "energy_above_hull_meV_per_atom": 68, "magnetic_order": "none"}, "notes_on_the_results": {"notes": ["The basins leave out 4% of the cell, where the density is under 0.001 electrons per bohr³."]}, "run_times": {"this_property": ["Our DFT code, r²SCAN single point with Bader charges (20 atoms, 150 k-points): 14 s on 16 vCPUs (Intel Xeon)."]}}